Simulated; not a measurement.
{"formula": "YSc2GaO", "space_group": "P4/mmm", "property": "plasma frequency and Fermi velocity", "method": {"name": "r²SCAN", "program": "The DFT code and BoltzTraP2 26.3.1", "known_error": "In our tests on 28 metals, its plasma frequencies missed the measured ones by 13% in the median and were mostly too high, most of all in the magnets Fe and FeSn, at 1.7 and 2.6 times the measured."}, "notes": ["BoltzTraP2 interpolated the bands from 220 irreducible k-points. The sums over the Fermi surface are at 300 K, without spin–orbit coupling. The plasma frequency is Drude's, unscreened. All electrons are taken to have one mean free path λ, which isn't calculated. Correlations that make electrons heavier are left out."], "values": {"plasma_frequency_eV": 3.79, "rms_fermi_velocity_1e5_m_per_s": 3.83, "resistivity_times_mean_free_path_1e-16_ohm_m2": 13.3, "lowest_plasma_frequency_eV": 3.73, "highest_plasma_frequency_eV": 3.88, "resistivity_times_mean_free_path_along_best_axis_1e-16_ohm_m2": 13.2, "resistivity_times_mean_free_path_along_worst_axis_1e-16_ohm_m2": 13.4}, "structure": {"cell": {"a": 4.377, "c": 4.65}, "sites": [["Y", "1a", 0, 0, 0], ["Sc", "2e", 0, 0.5, 0.5], ["Ga", "1c", 0.5, 0.5, 0], ["O", "1b", 0, 0, 0.5]], "relaxed_in": "r²SCAN", "starting_structure": "a calculated one from the Alexandria database"}, "ground_state": {"method": "r²SCAN", "program": "dft", "energy_above_hull_meV_per_atom": 88, "magnetic_order": "none"}, "notes_on_the_results": {"notes": ["The plasma frequency is 3.73 eV in the ab plane and 3.88 along c, with a root mean square of 3.79. On their own k-mesh, these sums have 0.67 states per eV and atom at the Fermi level.", "The resistivity times λ is 13.4 × 10⁻¹⁶ Ω m² in the ab plane and 13.2 along c, with a harmonic mean of 13.3."]}, "run_times": {"this_property": ["r²SCAN single point with band energies, 3 runs (5 atoms, 490 k-points): from 9 s (bands at 90 k-points) to 13 s (bands at 320 k-points) on 4 vCPUs (AMD EPYC), summing to 33 s.", "BoltzTraP2, band interpolation and Boltzmann transport, 2 runs (5 atoms, 4 bands): 3 s (220 irreducible k-points) and 4 s (90 irreducible k-points) on 4 vCPUs (Intel Xeon).", "Together these used 2.7 vCPU-minutes."]}}